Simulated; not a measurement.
{"formula": "Ta4Rh5Ga", "space_group": "Pmmm", "property": "Bader charges", "method": {"name": "r²SCAN, with Bader's analysis of the density", "program": "our DFT code", "known_error": "In our tests on over 100 crystals, our DFT code's and VASP's mean charges of an element differed by 0.01 e in the median, and by about 0.3 e at most, in perchlorates, where our DFT code's match a calculation with all the electrons."}, "notes": ["Sites are numbered by element in the order of the structure's list, and are given only where an element's atoms differ by 0.05 e or more.", "A Bader charge is not an oxidation state: in a salt it's usually smaller, and in an alloy it also counts how the atoms share the space.", "Our own script averages the atoms' charges, and gives any maximum of the density on a bond between two like atoms of a non-metal or metalloid to those atoms.", "Electrons between the atoms, as in an electride, count as an atom's unless the density has a maximum there.", "The values leave out spin–orbit coupling."], "values": {"mean_charges_e": {"Ta": 1.16, "Rh": -1.0, "Ga": 0.35}, "charges_of_unlike_sites_e": {"Ta1": 1.1, "Ta2": 1.22, "Rh1": -1.12, "Rh2": -1.11, "Rh3": -0.82}, "mean_basin_volumes_Å3": {"Ta": 13.6, "Rh": 17.2, "Ga": 12.6}}, "structure": {"cell": {"a": 2.852, "b": 3.739, "c": 14.358}, "sites": [["Ta", "2q", 0, 0, 0.0996], ["Ta", "2q", 0, 0, 0.3036], ["Rh", "1f", 0.5, 0.5, 0], ["Rh", "2t", 0.5, 0.5, 0.202], ["Rh", "2t", 0.5, 0.5, 0.4045], ["Ga", "1c", 0, 0, 0.5]], "relaxed_in": "r²SCAN", "starting_structure": "a calculated one from the Alexandria database"}, "ground_state": {"method": "r²SCAN", "program": "our DFT code", "energy_above_hull_meV_per_atom": 70, "magnetic_order": "none"}, "run_times": {"this_property": ["Our DFT code, r²SCAN single point with Bader charges (10 atoms, 594 k-points): 44 s on 4 vCPUs (AMD EPYC)."]}}